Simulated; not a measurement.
{"formula": "K2CuHgF6", "space_group": "I4/m", "property": "Bader charges", "method": {"name": "r²SCAN+U (U = 3 eV on Cu), with Bader's analysis of the density", "program": "our DFT code", "known_error": "In our tests on over 100 crystals, our DFT code's and VASP's mean charges of an element differed by 0.01 e in the median, and by about 0.3 e at most, in perchlorates, where our DFT code's match a calculation with all the electrons."}, "notes": ["A Bader charge is not an oxidation state: in a salt it's usually smaller, and in an alloy it also counts how the atoms share the space.", "Our own script averages the atoms' charges, and gives any maximum of the density on a bond between two like atoms of a non-metal or metalloid to those atoms.", "The values leave out spin–orbit coupling.", "The remaining notes are on the crystal's structure and ground state.", "In our tests on five chlorides and bromides, the gap in r²SCAN with a U was up to 1.5 eV too narrow. We have tested no fluoride, whose gap may be several eV too narrow.", "r²SCAN+U can choose the wrong magnetic order, or give one to a crystal that really has none."], "structure": {"cell": {"a": 5.868, "c": 8.908}, "sites": [["K", "4d", 0, 0.5, 0.25], ["Cu", "2a", 0, 0, 0], ["Hg", "2b", 0, 0, 0.5], ["F", "4e", 0, 0, 0.2577], ["F", "8h", 0.1579, 0.2851, 0]], "relaxed_in": "r²SCAN+U (U = 3 eV on Cu)", "starting_structure": "a calculated one from the Open Quantum Materials Database"}, "values": {"mean_charges_e": {"K": 0.9, "Cu": 1.43, "Hg": 1.3, "F": -0.76}, "mean_basin_volumes_Å3": {"K": 19.2, "Cu": 8.9, "Hg": 17.9, "F": 14.7}}, "ground_state": {"method": "r²SCAN+U", "program": "our DFT code", "energy_above_hull_meV_per_atom": 13, "magnetic_order": "antiferromagnetic"}, "run_times": {"this_property": ["Our DFT code, r²SCAN+U single point with Bader charges (20 atoms, 216 k-points, spin-polarised): 60 s on 16 vCPUs (Intel Xeon)."]}}